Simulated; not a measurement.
{"property": "core-level binding energies and their shifts (XPS)", "surface": "bare Si(100), with buckled dimers (p(2×2))", "species": "BuSH (butanethiol), adsorbed whole. Its S is bonded to 1 Si of the surface.", "structure_from": "r²SCAN+rVV10 in our DFT code relaxed it, after a search with a learned potential. It's the lowest structure found in which the adsorbate stays whole, and its reactions, which may lead lower, weren't searched for. In that functional it lies at -1.54 eV from the clean slab and the free adsorbate.", "series": ["Core levels after adsorption of H2S and the thiols, RSH, on bare Si(100), with buckled dimers (p(2×2)), changing the group R", "Core levels after adsorption of BuSH on Si(100), changing how the surface is ended"], "slab": "The slab was cut from the bulk crystal, with 7 atomic layers and an H-capped back. The lowest 2 layers and their H are held. Here its cell has 56 Si, 26 H, 4 C and S in all, on 1.18 nm², which makes 0.85 of the added species per nm². The p(2×2) buckling stands in for the real face's closely related c(4×2).", "definition": "A binding energy is the energy that takes one electron out of that atom's core shell, with the other electrons relaxed and the nuclei held, as in the main line of an X-ray photoelectron spectrum (XPS). It counts from the clean face's vacuum level, with the substrate's own lines held where they are on the clean face, as spectra are aligned in practice. A measured spectrum counts from the sample's Fermi level, and so lies several eV lower, so it's the distances between the lines here, the substrate's included, that compare with one. A shift is this line less the other, so that a positive one is a higher binding energy. Its initial-state part is the change in the depth of the shell's Kohn–Sham level without a hole, and its final-state part is the rest, which is negative where the hole is better screened. Satellites, multiplets and vibrations are left out.", "method": "Plane-wave PAW DFT in VASP 6.6.1, in r²SCAN, HSE06 and PBEsol, all on that one structure, with a cutoff of 450 eV, real-space projectors, Gaussian smearing of 0.05 eV, a shifted 2×2 mesh, and the Coulomb kernel cut off across the vacuum. The PAW files are Si_GW, H, C and S_GW. Each energy is the difference of two self-consistent total energies, with and without the hole (ΔSCF). The hole is spherical and has no spin, and the rest of the core is frozen. The runs have no spin. The electron leaves the slab. Our own classical correction turns the thin slab, with a hole in every cell, into a thick solid with one hole. It treats the hole as a charge in a layered dielectric (after Komsa and Pasquarello, Phys. Rev. Lett. 110, 095505, 2013), whose permittivity is the slab's own answer to a field in r²SCAN. With a hole the bands' fillings are held, with few or no empty bands, so VASP's warnings of too few bands and of their order are expected. The energy is minimised until a step gains under 3 meV, or for at most 16 steps (twice, if those still gain over 30), in PBEsol from the ground state's orbitals, and then in each other functional from the last one's. That aims at the state which grows out of the ground state, though where the hole pulls an empty level down, electrons can drift into it. HSE06 took one point of that mesh, plus r²SCAN's change from there to the whole mesh. Charges are Bader's, from critic2, and count the hole's own. They're only a rough guide to a shift, since a hole makes its atom's basin swell, and the border between two atoms of one element moves easily. So a species' gain of Bader electrons overstates what the hole draws from the slab, most of all where its atom is bonded to the surface. A bond here is a distance within about 0.4 Å of the sum of two covalent radii.", "scale": "The calculation gives only differences, so each functional is made to match one measured line of each element, which no shift depends on: S 2p3/2 at 170.2 eV in H2S gas (as given by Jolly, 1980); C 1s at 290.84 eV in CH4 gas (as given by Wang and Chong, 2025); Si 2p3/2 at 107.1 eV in SiH4 gas (our estimate from the 107.3 eV that Ozaki et al., 2016 give for Si 2p, which we take for the doublet's centre).", "known_errors": "Our lab check was on bare and ended faces of Si, Ge, diamond and SiC, small organic molecules on Si and Ge, and bare III–V faces. r²SCAN missed 31 measured shifts between two lines of one element in one sample by 0.12 eV on average, or 25% of their mean size (HSE06 by 0.12 eV and PBEsol by 0.14 eV), and by 0.6 at most, and had the right sign in 24 of the 25 of 0.2 eV or more. It missed 6 distances between lines of unlike elements by 0.17 eV on average, or 0.06% (HSE06 by 0.16 eV and PBEsol by 0.24 eV), and by 0.3 at most. In a change of those from one species or surface to another it missed by 0.23 eV, or 25% of the changes' mean size. That met our own marks. It had no case like this one, with such a species on this sort of substrate, so these values' errors may be larger. On the molecules by which we chose the PAW files, r²SCAN's shifts differed on average from those of all-electron PySCF, whose whole core relaxes, by 0.29 eV for S (6%; 6 molecules; 0.05 eV in the final-state part alone), 0.05 eV for C (1%; 10 molecules; 0.03 eV in the final-state part alone) and 0.18 eV for Si (7%; 6 molecules; 0.11 eV in the final-state part alone). In tests on a few insulators and semiconductors, a line moved by 0.03 eV on average and 0.16 at most with the holes twice as far apart, at the same coverage (21 holes, in PBEsol); by 0.03 eV on average and 0.10 at most with a thicker slab (9 holes, in PBEsol); by 0.01 eV on average and 0.08 at most with a finer k-mesh (15 holes, in PBEsol); by 0.03 eV on average and 0.13 at most with a cutoff of 600 eV and exact projectors (9 holes, in r²SCAN). No shift of a surface species from a free molecule was checked against measurements, and such a one also has the error of the face's vacuum level. The lines are for this coverage, and include the field of the species in the other cells. In three PBEsol tests outside metals, a quarter of the coverage moved a line by 0.14 to 0.37 eV, or 14 to 27% of the species' change to the vacuum level. A line also depends on its structure: bonds 0.02 Å shorter moved one molecule's Hf 4f by 0.22 eV.", "substrate": {"about": "Its own lines are of a hole on one atom near the clean slab's middle, which is only 4 Å under its outermost atoms, moved by their initial-state shifts to the mean of that element's atoms there.", "binding_energy_eV": {"Si 2p3/2": {"r²SCAN": 104.24, "HSE06": 104.29, "PBEsol": 104.34}}, "standard_deviation_of_those_atoms'_levels_in_r²SCAN_eV": {"Si": 0.17}, "electronic_permittivity_in_the_slab's_middle_in_r²SCAN": 12.6, "change_of_the_vacuum_level_from_the_clean_face's_in_r²SCAN_eV": -0.86}, "lines": [{"line": "S 2p3/2", "atom": "S1", "which_is": "S in BuSH, bonded to H and C, and to Si of the surface", "atoms_like_it_with_itself": 1, "bond_lengths_ang": {"H": [1.36], "C": [1.83], "surface Si": [2.32]}, "height_over_the_clean_face's_outermost_heavy_atom_ang": 1.7, "binding_energy_eV": {"r²SCAN": 169.39, "HSE06": 169.45, "PBEsol": 169.25}, "shifts": [{"from": "free BuSH's S bonded to H and C", "eV": {"r²SCAN": 0.34, "HSE06": 0.38, "PBEsol": 0.16}, "initial-state_part_in_r²SCAN_eV": 2.96, "final-state_part_in_r²SCAN_eV": -2.62}], "in_r²SCAN": {"bader_charge_without_and_with_the_hole_e": [-0.18, -0.21], "species'_gain_of_bader_electrons_with_the_hole": 0.41, "correction_for_the_hole's_images_already_included_eV": 2.59}}, {"line": "C 1s", "atom": "C2", "which_is": "C in BuSH, bonded to 2 H, C and S", "atoms_like_it_with_itself": 1, "bond_lengths_ang": {"H": [1.09, 1.09], "C": [1.52], "S": [1.83]}, "height_over_the_clean_face's_outermost_heavy_atom_ang": 1.7, "doubt": "Its energy was slow to settle, probably as electrons drifted into a level that the hole pulls down. So every functional's value may include some or all of that transfer, and a measured line may be split, or lie higher. ", "binding_energy_eV": {"r²SCAN": 290.59, "HSE06": 290.66, "PBEsol": 290.49}, "shifts": [{"from": "free BuSH's C bonded to 2 H, C and S", "eV": {"r²SCAN": -0.69, "HSE06": -0.65, "PBEsol": -0.83}, "initial-state_part_in_r²SCAN_eV": 1.46, "final-state_part_in_r²SCAN_eV": -2.15}], "in_r²SCAN": {"bader_charge_without_and_with_the_hole_e": [-0.14, -1.09], "species'_gain_of_bader_electrons_with_the_hole": 0.32, "correction_for_the_hole's_images_already_included_eV": 2.67}}, {"line": "C 1s", "atom": "C3", "which_is": "C in BuSH, bonded to 3 H and C", "atoms_like_it_with_itself": 1, "bond_lengths_ang": {"H": [1.09, 1.09, 1.09], "C": [1.52]}, "height_over_the_clean_face's_outermost_heavy_atom_ang": 2.1, "binding_energy_eV": {"r²SCAN": 289.77, "HSE06": 289.78, "PBEsol": 289.69}, "shifts": [{"from": "free BuSH's C bonded to 3 H and C", "eV": {"r²SCAN": -0.87, "HSE06": -0.87, "PBEsol": -0.98}, "initial-state_part_in_r²SCAN_eV": 0.85, "final-state_part_in_r²SCAN_eV": -1.72}], "in_r²SCAN": {"bader_charge_without_and_with_the_hole_e": [0.0, -1.15], "species'_gain_of_bader_electrons_with_the_hole": 0.12, "correction_for_the_hole's_images_already_included_eV": 2.88}}, {"line": "C 1s", "atom": "C4", "which_is": "C in BuSH, bonded to 2 H and 2 C", "atoms_like_it_with_itself": 1, "bond_lengths_ang": {"H": [1.09, 1.1], "C": [1.52, 1.53]}, "height_over_the_clean_face's_outermost_heavy_atom_ang": 2.9, "binding_energy_eV": {"r²SCAN": 290.16, "HSE06": 290.17, "PBEsol": 290.13}, "shifts": [{"from": "free BuSH's C bonded to 2 H and 2 C (the one at 290.70 eV in r²SCAN, 1.52 and 1.53 Å from its heavy neighbours)", "eV": {"r²SCAN": -0.53, "HSE06": -0.55, "PBEsol": -0.63}, "initial-state_part_in_r²SCAN_eV": 0.96, "final-state_part_in_r²SCAN_eV": -1.49}], "in_r²SCAN": {"bader_charge_without_and_with_the_hole_e": [0.08, -1.08], "species'_gain_of_bader_electrons_with_the_hole": 0.15, "correction_for_the_hole's_images_already_included_eV": 3.01}}, {"line": "C 1s", "atom": "C5", "which_is": "C in BuSH, bonded to 2 H and 2 C", "atoms_like_it_with_itself": 1, "bond_lengths_ang": {"H": [1.09, 1.1], "C": [1.52, 1.53]}, "height_over_the_clean_face's_outermost_heavy_atom_ang": 3.0, "binding_energy_eV": {"r²SCAN": 290.47, "HSE06": 290.49, "PBEsol": 290.42}, "shifts": [{"from": "free BuSH's C bonded to 2 H and 2 C (the one at 290.65 eV in r²SCAN, 1.52 and 1.53 Å from its heavy neighbours)", "eV": {"r²SCAN": -0.17, "HSE06": -0.18, "PBEsol": -0.28}, "initial-state_part_in_r²SCAN_eV": 1.32, "final-state_part_in_r²SCAN_eV": -1.49}], "in_r²SCAN": {"bader_charge_without_and_with_the_hole_e": [0.07, -1.05], "species'_gain_of_bader_electrons_with_the_hole": 0.2, "correction_for_the_hole's_images_already_included_eV": 3.01}}, {"line": "Si 2p3/2", "atom": "Si6", "which_is": "surface Si bonded to 3 Si, and to S of the species", "atoms_like_it_with_itself": 1, "bond_lengths_ang": {"Si": [2.36, 2.36, 2.42], "species S": [2.32]}, "height_over_the_clean_face's_outermost_heavy_atom_ang": -0.5, "binding_energy_eV": {"r²SCAN": 104.88, "HSE06": 104.97, "PBEsol": 104.93}, "shifts": [{"from": "the substrate's own line", "eV": {"r²SCAN": 0.64, "HSE06": 0.68, "PBEsol": 0.59}, "initial-state_part_in_r²SCAN_eV": 0.57, "final-state_part_in_r²SCAN_eV": 0.07}], "in_r²SCAN": {"bader_charge_without_and_with_the_hole_e": [0.02, -0.78], "correction_for_the_hole's_images_already_included_eV": 2.4}}], "agreement_of_the_functionals": {"shifts_whose_sign_they_agree_on": 6, "shifts_whose_sign_they_disagree_on": 0, "their_mean_span": "0.13 eV, or 25% of the shifts' mean size"}, "clean_face's_top_atoms'_binding_energies_in_r²SCAN_eV": ["Si bonded to 3 Si, 0.0 Å deep: 103.74", "Si bonded to 4 Si, 1.5 Å deep: 104.27", "Si bonded to 3 Si, 0.7 Å deep: 104.46"], "structure": {"about": "In Å, with z along the outward normal. The atoms with lines are numbered, and the rest of the species and the slab's nearest atoms follow.", "cell_ang": [[10.872, 0.0, 0.0], [0.0, 10.872, 0.0], [0.0, 0.0, 24.0]], "atoms": ["S1 0.00 0.00 0.00", "C2 -1.71 0.65 -0.04", "C3 -4.72 -0.32 0.41", "C4 -3.92 0.72 1.18", "C5 -2.42 0.39 1.28", "Si6 0.70 -0.26 -2.20", "H -4.35 -0.45 -0.62", "H -4.66 -1.30 0.89", "H -5.77 -0.04 0.35", "H -4.32 0.81 2.19", "H -4.04 1.71 0.72", "H -1.95 0.98 2.07", "H -2.31 -0.67 1.55", "H -1.61 1.72 -0.25", "H -2.20 0.17 -0.88", "H -0.37 -1.31 0.07", "Si 1.59 1.71 -3.17", "Si -1.22 -1.14 -3.26", "Si 2.41 -1.91 -1.70", "Si 7.78 3.59 -1.78", "Si -2.13 -2.77 -1.78", "Si 4.83 1.08 -2.48", "Si 2.80 0.39 -4.71", "Si 0.11 -2.35 -4.75", "Si 6.89 1.89 -3.20", "Si 1.49 -3.53 -3.20", "Si 4.02 -0.97 -3.20"]}, "run_times": ["the ground state of a slab in VASP, in PBEsol and then r²SCAN, with its answer to a field (87 atoms): 518 s on 16 vCPUs (AMD EPYC).", "the ground state of a slab in VASP, in PBEsol and then r²SCAN and then HSE06 (87 atoms): 335 s on 16 vCPUs (Intel Xeon).", "a core hole of a slab in VASP, in PBEsol and then r²SCAN, 6 runs (87 atoms): 180 to 429 s each on 16 vCPUs (AMD EPYC, Intel Xeon).", "a core hole of a slab in VASP, in PBEsol and then r²SCAN and then HSE06, 6 runs (87 atoms): 231 to 668 s each on 16 vCPUs (AMD EPYC, Intel Xeon)."]}